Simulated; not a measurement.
{"formula": "Sc2HfFe", "space_group": "Cmcm", "property": "altermagnetism and spin splitting", "method": {"name": "r²SCAN", "program": "dft", "known_error": "Its classing of a given order agreed with a second analysis for all 137 antiferromagnets in our tests, so it is as sure as the calculated order and structure."}, "notes": ["The values leave out spin–orbit coupling.", "The remaining notes are on the crystal's structure and ground state.", "r²SCAN puts the magnetic metals Cr, Fe and Co too low in energy beside many of their compounds, so one that has been made can seem unstable, most of all where that element is among its competing phases.", "r²SCAN can give a metal moments that are too large, or that the real one lacks, and can choose the wrong order."], "values": {"is_altermagnet": false, "largest_spin_moment_within_a_sphere_μB": 1.86}, "structure": {"cell": {"a": 3.407, "b": 11.068, "c": 8.517}, "sites": [["Sc", "8f", 0, 0.1377, 0.0628], ["Hf", "4c", 0, 0.4337, 0.25], ["Fe", "4c", 0, 0.7615, 0.25]], "relaxed_in": "r²SCAN", "starting_structure": "a calculated one from the Alexandria database"}, "ground_state": {"method": "r²SCAN", "program": "dft", "energy_above_hull_meV_per_atom": 128, "magnetic_order": "antiferromagnetic"}, "notes_on_the_results": {"notes": ["In the calculated order, spins are parallel out to 3.41 Å, and opposed in all of the Fe–Fe pairs at 4.59 Å and in none at 5.79 Å. The real crystal's pattern can be another.", "It isn't an altermagnet, since an inversion takes one spin's atoms to the other's, which makes the two spins' bands the same at every k-point. None of the orders that were searched is one."]}}